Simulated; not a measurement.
{"material": "ZnO with In on 8.33% of the cation sites and compensating vacancies on 4.17% of the cation sites, stress-free", "series": ["ZnO with 4 X on cation sites and 2 cation vacancies, in a cell of 48 formula units, stress-free: the element X changes", "ZnO with 2n In on cation sites and n cation vacancies, in a cell of 48 formula units, stress-free: the number n changes"], "method": "Plane-wave PAW DFT in our DFT code, with static nuclei, in a neutral periodic cell of 48 formula units, Zn42In4O48. Structures were searched with the learned potential PET-MAD, which also proposed the steps, and relaxed on r²SCAN+rVV10's forces at the k-point (¼, ¼, ¼). Values in r²SCAN, PBEsol and LDA are each relaxed again in that functional, on its own lattice, and HSE06's are single points on the r²SCAN+rVV10 structures. Energies, gaps and charges are taken on four k-points that include Γ, after a search for lower electronic states, which also tries spin in the main method, and in the others if the gap is narrow. A gap is between the last filled and the first empty level there, a defect's included. The smooth cutoff is centred at 570 eV, or 510 eV in HSE06. The cell's size and c/a are free, and it keeps its hexagonal or cubic shape. The cations are in one fixed quasi-random arrangement. Coordinations are Hoppe's effective ones, with their weighted bond lengths. PET-MAD tried each compensating vacancy or guest anion on each site in turn, separately in each stress-free phase. The layered structure is the wurtzite's own cell, relaxed with each column's mean buckling held at zero, so it needn't be a minimum. Rock salt and zinc blende have a quasi-random arrangement of their own. Two cells' levels are lined up by the mean electrostatic potential at their O atoms. There is no vibrational, surface or interface energy.", "known_errors": ["The checks against measurements give mean differences, for r²SCAN+rVV10 unless another method is named. Our marks were set beforehand. A value's is in brackets, and changes between compositions or stresses have to be within 50% of their size, with 80% going the right way.", "The lattice constant a, against AlScN and GaScN films: 0.8% off on 13 values (mark 1%); the changes are 31% off; 9 of 9 go the right way. This met our marks.", "The ratio c/a, against AlScN, AlBN, GaScN and ZnMgO films: 0.9% off on 20 values (mark 1.5%); the changes are 33% off; 12 of 12 go the right way. This met our marks.", "The HSE06 gap, against AlScN, AlBN, AlYN and ZnMgO films: 12% off on 13 values (mark 10%); the changes are 39% off; 7 of 8 go the right way. This missed our marks.", "The dopant's share past which rock salt is lower than wurtzite, against where it first appears in films: 33% off on 4 values (mark 25%). This missed our marks. It's 49% against 35 to 40% in AlScN, 37% against 58% in ZnMgO, and 19% against 30% in AlCrN.", "Other dopants weren't checked, nor the effects of vacancies or strain.", "VASP's r²SCAN+rVV10 differs by 1% on 7 energies (of 339 meV per formula unit on average).", "In undoped crystals, on 33 energies (of 350 meV per formula unit on average), the differences from the RPA are 3% for r²SCAN+rVV10, 5% for r²SCAN, 9% for PBEsol, 6% for LDA and 4% for HSE06.", "A doped cell's stress-free phases are searched twice, the second time harder. So a lower form may remain.", "Another quasi-random arrangement of the dopants changed 36 energies between phases by 5% on average, and 27 meV per formula unit at most."], "energy_over_the_wurtzite_phase_meV_per_formula_unit": {"layered hexagonal (held flat)": {"r²SCAN+rVV10": 65.4, "r²SCAN": 75.6, "PBEsol": 79.5, "LDA": 79.8, "HSE06": 85.7, "methods_agree_on_the_sign": "yes"}, "rock salt": {"r²SCAN+rVV10": 75.5, "r²SCAN": 127.1, "PBEsol": 145.4, "LDA": 132.1, "HSE06": 183.5, "methods_agree_on_the_sign": "yes"}, "zinc blende": {"r²SCAN+rVV10": 12.6, "r²SCAN": 15.4, "PBEsol": 12.8, "LDA": 9.4, "HSE06": 24.1, "methods_agree_on_the_sign": "yes"}}, "lowest_of_these": {"r²SCAN+rVV10": "wurtzite", "r²SCAN": "wurtzite", "PBEsol": "wurtzite", "LDA": "wurtzite", "HSE06": "wurtzite"}, "changes": {"from": "ZnO, stress-free", "the layered hexagonal (held flat) phase's energy over the wurtzite phase's, in meV per formula unit": {"r²SCAN+rVV10": -42.2, "r²SCAN": -43.2, "PBEsol": -42.2, "LDA": -44.6, "HSE06": -45.5, "methods_agree_on_the_sign": "yes"}, "the rock salt phase's energy over the wurtzite phase's, in meV per formula unit": {"r²SCAN+rVV10": -76.2, "r²SCAN": -78.8, "PBEsol": -78.8, "LDA": -84.6, "HSE06": -79.9, "methods_agree_on_the_sign": "yes"}, "the zinc blende phase's energy over the wurtzite phase's, in meV per formula unit": {"r²SCAN+rVV10": -4.8, "r²SCAN": -2.6, "PBEsol": -1.2, "LDA": -3.8, "HSE06": 1.2, "methods_agree_on_the_sign": "too close to tell"}, "the wurtzite phase's gap, in eV": {"r²SCAN+rVV10": -0.15, "r²SCAN": -0.18, "PBEsol": -0.16, "LDA": -0.17, "HSE06": -0.23, "methods_agree_on_the_sign": "yes"}, "the wurtzite phase's last filled and first empty levels, in eV": {"HSE06": [0.05, -0.18]}}, "phases": {"wurtzite": {"search": "PET-MAD relaxed 171 starts, of which 171 kept this phase, and r²SCAN+rVV10 refined 18.", "r²SCAN+rVV10": {"a_A": 3.267, "c_A": 5.159, "c_over_a": 1.579, "mean_u": 0.3928, "least_and_most_buckling_of_a_column_A": [0.1, 0.61], "volume_per_cation_site_A3": 23.85, "by_element": {"Zn": {"coordination": 4.0, "bond_A": 1.968, "bader_charge_e": 1.29}, "In": {"coordination": 4.2, "bond_A": 2.081, "bader_charge_e": 1.86}, "O": {"coordination": 3.8, "bond_A": 1.975, "bader_charge_e": -1.28}}}, "r²SCAN": {"a_A": 3.277, "c_A": 5.189}, "PBEsol": {"a_A": 3.269, "c_A": 5.199}, "LDA": {"a_A": 3.228, "c_A": 5.129}, "gap_eV": {"r²SCAN+rVV10": 1.06, "r²SCAN": 1.08, "PBEsol": 0.56, "LDA": 0.64, "HSE06": 2.34}, "lowest_sites_found": [{"what": "cation vacancy", "bonded_sites": ["O", "O", "O", "O"], "nearest_dopant_A": 3.2, "nearest_vacancy_A": 4.6}, {"what": "cation vacancy", "bonded_sites": ["O", "O", "O", "O"], "nearest_dopant_A": 3.2, "nearest_vacancy_A": 4.6}]}, "layered hexagonal (held flat)": {"r²SCAN+rVV10": {"a_A": 3.437, "c_A": 4.479, "c_over_a": 1.303, "mean_u": 0.5, "least_and_most_buckling_of_a_column_A": [0.0, 0.0], "volume_per_cation_site_A3": 22.91, "by_element": {"Zn": {"coordination": 4.3, "bond_A": 2.019, "bader_charge_e": 1.31}, "In": {"coordination": 4.8, "bond_A": 2.1, "bader_charge_e": 1.88}, "O": {"coordination": 4.2, "bond_A": 2.027, "bader_charge_e": -1.3}}}, "r²SCAN": {"a_A": 3.444, "c_A": 4.506}, "PBEsol": {"a_A": 3.437, "c_A": 4.516}, "LDA": {"a_A": 3.398, "c_A": 4.449}, "gap_eV": {"r²SCAN+rVV10": 1.23, "r²SCAN": 1.28, "PBEsol": 0.75, "LDA": 0.84, "HSE06": 2.53}, "last_filled_and_first_empty_levels'_shifts_from_the_wurtzite_phase_eV": {"HSE06": [-0.13, 0.06]}}, "rock salt": {"search": "PET-MAD relaxed 171 starts, of which 171 kept this phase, and r²SCAN+rVV10 refined 18.", "r²SCAN+rVV10": {"a_A": 4.289, "volume_per_cation_site_A3": 19.72, "by_element": {"In": {"coordination": 5.9, "bond_A": 2.164, "bader_charge_e": 1.93}, "Zn": {"coordination": 5.8, "bond_A": 2.122, "bader_charge_e": 1.33}, "O": {"coordination": 5.6, "bond_A": 2.128, "bader_charge_e": -1.33}}}, "r²SCAN": {"a_A": 4.302}, "PBEsol": {"a_A": 4.3}, "LDA": {"a_A": 4.249}, "gap_eV": {"r²SCAN+rVV10": 1.41, "r²SCAN": 1.41, "PBEsol": 0.74, "LDA": 0.94, "HSE06": 2.61}, "last_filled_and_first_empty_levels'_shifts_from_the_wurtzite_phase_eV": {"HSE06": [-0.04, 0.23]}, "lowest_sites_found": [{"what": "cation vacancy", "bonded_sites": ["O", "O", "O", "O", "O", "O"], "nearest_dopant_A": 3.0, "nearest_vacancy_A": 3.0}, {"what": "cation vacancy", "bonded_sites": ["O", "O", "O", "O", "O", "O"], "nearest_dopant_A": 3.0, "nearest_vacancy_A": 3.0}]}, "zinc blende": {"search": "PET-MAD relaxed 171 starts, of which 171 kept this phase, and r²SCAN+rVV10 refined 3.", "r²SCAN+rVV10": {"a_A": 4.554, "volume_per_cation_site_A3": 23.61, "by_element": {"In": {"coordination": 4.2, "bond_A": 2.088, "bader_charge_e": 1.87}, "Zn": {"coordination": 4.0, "bond_A": 1.964, "bader_charge_e": 1.28}, "O": {"coordination": 3.8, "bond_A": 1.972, "bader_charge_e": -1.28}}}, "r²SCAN": {"a_A": 4.569}, "PBEsol": {"a_A": 4.564}, "LDA": {"a_A": 4.507}, "gap_eV": {"r²SCAN+rVV10": 0.95, "r²SCAN": 0.98, "PBEsol": 0.46, "LDA": 0.55, "HSE06": 2.2}, "last_filled_and_first_empty_levels'_shifts_from_the_wurtzite_phase_eV": {"HSE06": [-0.01, -0.14]}, "lowest_sites_found": [{"what": "cation vacancy", "bonded_sites": ["O", "O", "O", "O"], "nearest_dopant_A": 3.2, "nearest_vacancy_A": 3.2}, {"what": "cation vacancy", "bonded_sites": ["O", "O", "O", "O"], "nearest_dopant_A": 3.2, "nearest_vacancy_A": 3.2}]}}, "r²SCAN+rVV10_structure_of_the_wurtzite_phase": {"cell_A": [[9.802, 0.0, 0.0], [0.0, 11.319, 0.0], [0.0, 0.0, 10.319]], "fractional_positions": {"Zn": "0.9990 0.0012 0.0010; 0.1663 0.2510 0.0013; 0.0002 0.1675 0.2538; 0.1599 0.4159 0.2434; 0.9949 0.0011 0.5052; 0.1655 0.2508 0.5063; 0.0019 0.1678 0.7532; 0.1671 0.4192 0.7579; 0.0003 0.5006 0.0027; 0.1631 0.7486 0.9976; 0.9958 0.6647 0.2531; 0.1578 0.9176 0.2457; 0.0014 0.4995 0.5017; 0.1587 0.7471 0.5037; 0.9976 0.6651 0.7512; 0.1634 0.9152 0.7569; 0.3320 0.0025 0.0082; 0.5016 0.2520 0.0090; 0.3336 0.1731 0.2467; 0.5076 0.2396 0.4938; 0.3307 0.1624 0.7581; 0.3393 0.4981 0.0257; 0.4953 0.7511 0.9744; 0.3226 0.6829 0.2413; 0.5027 0.9221 0.2404; 0.3272 0.6686 0.7524; 0.5040 0.9168 0.7539; 0.6682 0.0032 0.0006; 0.8347 0.2488 0.0043; 0.6664 0.1677 0.2499; 0.8289 0.4132 0.2506; 0.6731 0.9960 0.5008; 0.8370 0.2473 0.5020; 0.6725 0.1618 0.7537; 0.8431 0.4131 0.7557; 0.6668 0.4948 0.0009; 0.8335 0.7510 0.0002; 0.8343 0.9193 0.2519; 0.6852 0.4995 0.5029; 0.8284 0.7493 0.5030; 0.6696 0.6713 0.7543; 0.8352 0.9165 0.7523", "In": "0.3382 0.9895 0.4925; 0.4987 0.4163 0.7294; 0.3451 0.5081 0.4572; 0.6519 0.6646 0.2494", "O": "0.9966 0.0039 0.1920; 0.1639 0.2499 0.1929; 0.0042 0.1650 0.4460; 0.1635 0.4123 0.4396; 0.0014 0.0016 0.6958; 0.1696 0.2519 0.6975; 0.0011 0.1671 0.9435; 0.1714 0.4187 0.9492; 0.9950 0.5005 0.1934; 0.1514 0.7551 0.1877; 0.9955 0.6642 0.4445; 0.1555 0.9141 0.4408; 0.0034 0.4994 0.6934; 0.1619 0.7518 0.6948; 0.9969 0.6656 0.9419; 0.1669 0.9177 0.9464; 0.3263 0.0006 0.2014; 0.5011 0.2369 0.1925; 0.3318 0.1698 0.4438; 0.5133 0.4107 0.5027; 0.3318 0.9968 0.6950; 0.5002 0.2344 0.6933; 0.3325 0.1677 0.9465; 0.4960 0.4166 0.9359; 0.3241 0.5099 0.2169; 0.4893 0.7584 0.1748; 0.3219 0.6830 0.4312; 0.5145 0.9245 0.4283; 0.3210 0.5069 0.6787; 0.4977 0.7488 0.7425; 0.3251 0.6586 0.9487; 0.4985 0.9256 0.9474; 0.6724 0.0003 0.1902; 0.8357 0.2478 0.1948; 0.6748 0.1633 0.4433; 0.8420 0.4107 0.4429; 0.6689 0.9978 0.6927; 0.8352 0.2488 0.6938; 0.6684 0.1696 0.9428; 0.8368 0.4138 0.9446; 0.6728 0.4959 0.1873; 0.8325 0.7535 0.1933; 0.6751 0.6581 0.4453; 0.8377 0.9139 0.4432; 0.6826 0.5042 0.6997; 0.8350 0.7516 0.6944; 0.6697 0.6638 0.9511; 0.8340 0.9174 0.9430"}}, "run_times": ["one phase's search with PET-MAD, and its r²SCAN+rVV10 relaxations in our DFT code, 6 runs (94 atoms): 375 to 2,269 s each on 8 vCPUs (AMD EPYC 9755, Intel Xeon).", "one route's r²SCAN+rVV10 relaxations and elastic bands in our DFT code, with starts and steps from PET-MAD (94 atoms): 709 s on 8 vCPUs (AMD EPYC 9755).", "r²SCAN+rVV10 single points in our DFT code, with a search for lower electronic states and Bader charges (94 atoms): 780 s on 8 vCPUs (AMD EPYC 9755).", "the phases, bands and saddle relaxed again in r²SCAN, in our DFT code, with steps from PET-MAD (94 atoms): 771 s on 8 vCPUs (AMD EPYC 9755).", "r²SCAN single points in our DFT code, with a search for lower electronic states (94 atoms): 190 s on 8 vCPUs (AMD EPYC 9755).", "the phases, bands and saddle relaxed again in PBEsol, in our DFT code, with steps from PET-MAD (94 atoms): 509 s on 8 vCPUs (AMD EPYC 9755).", "PBEsol single points in our DFT code, with a search for lower electronic states (94 atoms): 484 s on 8 vCPUs (AMD EPYC 9755).", "the phases, bands and saddle relaxed again in LDA, in our DFT code, with steps from PET-MAD (94 atoms): 404 s on 8 vCPUs (AMD EPYC 9755).", "LDA single points in our DFT code, with a search for lower electronic states (94 atoms): 355 s on 8 vCPUs (AMD EPYC 9755).", "HSE06 single points in our DFT code, with a search for lower electronic states (94 atoms): 44 s on one H100."]}